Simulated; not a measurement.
{"material": "Ta5Ge3B", "space_group": "P6_3/mcm (193)", "method": "Plane-wave PAW DFT in our DFT code, on a perfect, fully ordered crystal, which may really be disordered, or stable only at another pressure or temperature. The main method, r²SCAN, relaxed it at 0 K within its space group, and searched its primitive cell for a lower electronic or magnetic state. Its Fermi surface is in r²SCAN, PBEsol, LAK (the meta-GGA of Lebeda, Aschebrock and Kümmel), HSE06 and r²SCAN with spin–orbit coupling, all from that structure and any moments, with no further search. Spin–orbit coupling is left out unless it's named. The interpolated bands were cut into sheets at a row of energies, for a thermal mean at 295 K, and Chambers's formula was summed over the electrons' semiclassical orbits on them, without magnetic breakdown. Except in any section on phonons, the scattering isn't calculated. Every state is assumed to have either the same mean free path λ or the same relaxation time, whose size then cancels from the weak-field Hall coefficient. In r²SCAN, PBEsol, LAK, HSE06 and r²SCAN with spin–orbit coupling the sheets are the program's coarser ones, since the run with the usual ones failed. The Hall tensors for assumed scattering in r²SCAN, PBEsol, LAK, HSE06 and r²SCAN with spin–orbit coupling, at 295 K, and any bands' parts of them, come instead from further runs, in which our own code summed the weak-field limit of Chambers's formula over the sheets' triangles, with no orbits. Those sheets were cut at the usual accuracy.", "definitions": "The Hall tensor R is that of E = (R B) × J, and is negative for electrons. Its mean is a third of its trace. The Hall density is 1/|eR|, from that mean, and counts the carriers only for a single round pocket. ρλ is the resistivity times an equal path, and its mean is that of the mean conductivity. The Hall mobility is the size of the mean R over the mean resistivity, so in an anisotropic metal it mixes directions. It's left out where the anisotropy is extreme, or puts it above the mobility for every choice of axes. The ballistic conductance is per area of the named plane. x lies along a, y in the plane of a and b, and z at right angles to both.", "tests": "Our tests, as shares of a Hall tensor's largest component (or of 0.5e-10 m³/C, if that is more), for assumed scattering: in the main method, finer meshes and sheets moved about 4,000 metals' tensors at 0 K by a median 0.3%, about one in 100 by over 10%, and the worst by 56%. Our own sum over the triangles stands in for the orbits where the usual sheets failed, where ρλ differs over tenfold between directions, or where the tensors at 0 and 295 K lie very far apart. In PBEsol, VASP with BoltzTraP2 repeated 131 cells of up to 8 atoms within a median 2.5% for equal paths and 5% for equal times, though a tenth were over about 20% off, and the worst 73%. The finer settings moved the mean transverse magnetoresistance at 100 T nm by a median 0.3% of itself and up to 20%, where it's over 0.001%. HSE06's k-mesh is twice as coarse as the others', and neither it nor the phonons' meshes were tested.", "lab_check": "Our Hall coefficients missed their lab check, which was fixed beforehand for equal paths. In 15 nonmagnetic compounds at room temperature, two of them silicides and none an aluminide, the main method's differed from the measured ones by a median 59%, with one sign wrong, and 5 of 14 elements' signs were wrong too. For equal times the compounds' differed by 57%, with no sign wrong. With the phonons' own scattering they differed by 39%, with no sign wrong, in the 14 that gave a value. Most of the measurements are of films or were read off figures, and three doubtful ones were left out. Other studies of three of our worst misses, which we looked for only afterwards, differ from those used by up to tenfold and lie nearer to ours, so these figures may overstate our errors up to twofold.", "doubts": ["Some of these results are doubtful; see the notes after them."], "with_the_phonons'_scattering": "Its phonons weren't calculated, so its stability is unchecked too.", "Hall_coefficient_at_295_K_for_assumed_scattering_1e-10_m3_C": {"r²SCAN": {"equal_mean_free_paths": {"field along a": -1.84, "field along c": 1.66, "mean": -0.674}, "equal_relaxation_times": {"field along a": -6.32, "field along c": -2.62, "mean": -5.09}}, "PBEsol": {"equal_mean_free_paths": {"field along a": -2.03, "field along c": 0.953, "mean": -1.03}, "equal_relaxation_times": {"field along a": -6.36, "field along c": -2.45, "mean": -5.06}}, "LAK": {"equal_mean_free_paths": {"field along a": -2.21, "field along c": 2.2, "mean": -0.741}, "equal_relaxation_times": {"field along a": -6.64, "field along c": -2.61, "mean": -5.29}}, "HSE06": {"equal_mean_free_paths": {"field along a": -1.56, "field along c": 2.0, "mean": -0.374}, "equal_relaxation_times": {"field along a": -6.19, "field along c": -2.97, "mean": -5.12}}, "r²SCAN with spin–orbit coupling": {"equal_mean_free_paths": {"field along a": -2.87, "field along c": 0.629, "mean": -1.7}, "equal_relaxation_times": {"field along a": -5.42, "field along c": -1.29, "mean": -4.05}}}, "its_mean_for_equal_paths": {"sign": "All 5 methods with a value have it negative, though they share that assumption.", "range_across_methods_1e-10_m3_C": 1.33, "as_percent_of_their_mean_size": 150.0}, "from_that_mean": {"r²SCAN": {"sign": "as of electrons", "Hall_density_1e22_per_cm3": 9.26, "Hall_density_per_atom": 1.4, "Hall_mobility_for_each_nm_of_path_cm2_V_s": 0.417}, "PBEsol": {"sign": "as of electrons", "Hall_density_1e22_per_cm3": 6.04, "Hall_density_per_atom": 0.915, "Hall_mobility_for_each_nm_of_path_cm2_V_s": 0.64}, "LAK": {"sign": "as of electrons", "Hall_density_1e22_per_cm3": 8.42, "Hall_density_per_atom": 1.28, "Hall_mobility_for_each_nm_of_path_cm2_V_s": 0.454}, "HSE06": {"sign": "as of electrons", "Hall_density_1e22_per_cm3": 16.7, "Hall_density_per_atom": 2.52, "Hall_mobility_for_each_nm_of_path_cm2_V_s": 0.227}, "r²SCAN with spin–orbit coupling": {"sign": "as of electrons", "Hall_density_1e22_per_cm3": 3.67, "Hall_density_per_atom": 0.555, "Hall_mobility_for_each_nm_of_path_cm2_V_s": 0.919}}, "by_band_in_r²SCAN_for_equal_paths": {"about": "The bands near the Fermi level, upwards in energy, but for those with next to no part. Two that a screw axis sticks together on a face of the zone count as one.", "bands": [{"percent_of_the_conductivity": 49.1, "part_of_the_mean_Hall_coefficient_1e-10_m3_C": 6.13}, {"percent_of_the_conductivity": 50.7, "part_of_the_mean_Hall_coefficient_1e-10_m3_C": -6.7}, {"percent_of_the_conductivity": 0.2, "part_of_the_mean_Hall_coefficient_1e-10_m3_C": -0.105}]}, "magnetoresistance": {"about": "The rise of the resistivity in a field, in % and to no finer than 0.001, for equal paths. It depends only on the field times the path. A mean is over fields and currents along x, y and z. These values have no lab check.", "transverse_mean": {"r²SCAN": {"100 T nm": 4.3, "1000 T nm": 94.0}, "PBEsol": {"100 T nm": 4.4, "1000 T nm": 95.0}, "LAK": {"100 T nm": 4.1, "1000 T nm": 93.0}, "HSE06": {"100 T nm": 4.2, "1000 T nm": 96.0}, "r²SCAN with spin–orbit coupling": {"100 T nm": 3.1, "1000 T nm": 80.0}}, "longitudinal_mean": {"r²SCAN": {"100 T nm": 2.2, "1000 T nm": 30.0}, "PBEsol": {"100 T nm": 2.2, "1000 T nm": 30.0}, "LAK": {"100 T nm": 2.1, "1000 T nm": 29.0}, "HSE06": {"100 T nm": 2.1, "1000 T nm": 29.0}, "r²SCAN with spin–orbit coupling": {"100 T nm": 1.3, "1000 T nm": 22.0}}, "in_r²SCAN_at_100_T_nm": {"field along x": {"current along x": 2.5, "current along y": 4.5, "current along z": 4.1}, "field along y": {"current along x": 4.5, "current along y": 2.5, "current along z": 4.1}, "field along z": {"current along x": 4.2, "current along y": 4.2, "current along z": 1.5}}}, "Fermi_surface": {"r²SCAN": {"rho_lambda_1e-16_ohm_m2": {"along a": 19.1, "along c": 12.4, "mean": 16.2}, "mean_speed_1e5_m_s": 4.6, "ballistic_conductance_1e15_S_m2": {"(0001)": 0.559, "(10-10)": 0.415, "(11-20)": 0.42, "(10-11)": 0.499}}, "PBEsol": {"rho_lambda_1e-16_ohm_m2": {"along a": 19.2, "along c": 12.3, "mean": 16.1}, "mean_speed_1e5_m_s": 4.3, "ballistic_conductance_1e15_S_m2": {"(0001)": 0.56, "(10-10)": 0.415, "(11-20)": 0.419, "(10-11)": 0.501}}, "LAK": {"rho_lambda_1e-16_ohm_m2": {"along a": 19.4, "along c": 12.4, "mean": 16.3}, "mean_speed_1e5_m_s": 4.76, "ballistic_conductance_1e15_S_m2": {"(0001)": 0.554, "(10-10)": 0.41, "(11-20)": 0.414, "(10-11)": 0.495}}, "HSE06": {"rho_lambda_1e-16_ohm_m2": {"along a": 19.4, "along c": 12.7, "mean": 16.5}, "mean_speed_1e5_m_s": 5.23, "ballistic_conductance_1e15_S_m2": {"(0001)": 0.544, "(10-10)": 0.407, "(11-20)": 0.414, "(10-11)": 0.488}}, "r²SCAN with spin–orbit coupling": {"rho_lambda_1e-16_ohm_m2": {"along a": 22.4, "along c": 13.8, "mean": 18.5}, "mean_speed_1e5_m_s": 3.98, "ballistic_conductance_1e15_S_m2": {"(0001)": 0.491, "(10-10)": 0.356, "(11-20)": 0.357, "(10-11)": 0.44}}}, "at_0_K": {"Hall_coefficient_1e-10_m3_C": {"r²SCAN": {"equal_mean_free_paths": {"field along a": -0.799, "field along c": 3.5, "mean": 0.634}, "equal_relaxation_times": {"field along a": -6.28, "field along c": -2.34, "mean": -4.97}}}, "largest_change_of_a_component_with_finer_meshes_and_sheets_in_r²SCAN": {"equal_mean_free_paths": {"1e-10_m3_C": 0.038, "percent_of_the_largest_component": 1.1}, "equal_relaxation_times": {"1e-10_m3_C": 0.003, "percent_of_the_largest_component": 0.0}}}, "copper_calculated_likewise": {"Hall_coefficient_at_295_K_1e-10_m3_C": {"with_the_phonons'_scattering": {"r²SCAN": -0.399, "PBEsol": -0.389, "RPBE": -0.477}, "equal_mean_free_paths": {"r²SCAN": -0.357, "PBEsol": -0.358, "LAK": -0.35, "HSE06": -0.375}, "equal_relaxation_times": {"r²SCAN": -0.452, "PBEsol": -0.453, "LAK": -0.444, "HSE06": -0.472}}, "transverse_magnetoresistance_at_100_T_nm_percent": {"r²SCAN": 0.027, "PBEsol": 0.027, "LAK": 0.027, "HSE06": 0.028}}, "structure_in_r²SCAN": {"conventional_cell": {"lengths_A": [7.6866, 7.6866, 5.3252], "angles_deg": [90.0, 90.0, 120.0]}, "primitive_vectors_A": [[7.6866, 0.0, 0.0], [-3.8433, 6.6568, 0.0], [0.0, 0.0, 5.3252]], "fractional_sites": [["Ta", 0.3333, 0.6667, 0.0], ["Ta", 0.6667, 0.3333, 0.5], ["Ta", 0.6667, 0.3333, 0.0], ["Ta", 0.3333, 0.6667, 0.5], ["Ta", 0.244, 0.0, 0.25], ["Ta", 0.0, 0.244, 0.25], ["Ta", 0.756, 0.756, 0.25], ["Ta", 0.756, 0.0, 0.75], ["Ta", 0.0, 0.756, 0.75], ["Ta", 0.244, 0.244, 0.75], ["Ge", 0.5984, 0.0, 0.25], ["Ge", 0.0, 0.5984, 0.25], ["Ge", 0.4016, 0.4016, 0.25], ["Ge", 0.4016, 0.0, 0.75], ["Ge", 0.0, 0.4016, 0.75], ["Ge", 0.5984, 0.5984, 0.75], ["B", 0.0, 0.0, 0.0], ["B", 0.0, 0.0, 0.5]]}, "notes_on_the_results": {"doubts": ["In HSE06 the program warned of a possible lower state, with a gap or unpaired spins, though true metals can get that warning too. None was searched for.", "For a field along at least one axis, the Hall coefficient's sign depends on the scattering.", "In r²SCAN its bands' parts of the mean Hall coefficient for equal paths nearly cancel, so unequal scattering could change even its sign."]}, "run_times": ["r²SCAN relaxation of the crystal, with a search for lower electronic states, in our DFT code (18 atoms): 613 s on 32 vCPUs (Intel Xeon).", "r²SCAN Fermi sheets at 295 K, with their orbits in a magnetic field, in our DFT code, in which at least one calculation stopped for want of memory: 90 s on 16 vCPUs (AMD EPYC).", "r²SCAN Fermi sheets at 295 K, with their orbits in a magnetic field, in our DFT code (18 atoms): 161 s on 16 vCPUs (Intel Xeon).", "r²SCAN Fermi sheets at 0 K, with their orbits in a magnetic field, in our DFT code, 2 runs (18 atoms): 89 to 209 s each on 16 vCPUs (Intel Xeon).", "PBEsol Fermi sheets at 295 K, with their orbits in a magnetic field, in our DFT code, in which at least one calculation stopped for want of memory: 122 s on 16 vCPUs (AMD EPYC).", "PBEsol Fermi sheets at 295 K, with their orbits in a magnetic field, in our DFT code (18 atoms): 141 s on 16 vCPUs (Intel Xeon).", "LAK Fermi sheets at 295 K, with their orbits in a magnetic field, in our DFT code, in which at least one calculation stopped for want of memory: 93 s on 16 vCPUs (AMD EPYC).", "LAK Fermi sheets at 295 K, with their orbits in a magnetic field, in our DFT code (18 atoms): 41 s on 16 vCPUs (AMD EPYC 9R45).", "HSE06 Fermi sheets at 295 K, with their orbits in a magnetic field, in our DFT code, in which at least one calculation stopped for want of memory: 157 s on 16 vCPUs (AMD EPYC).", "HSE06 Fermi sheets at 295 K, with their orbits in a magnetic field, in our DFT code (18 atoms): 70 s on 16 vCPUs (AMD EPYC).", "r²SCAN with spin–orbit coupling Fermi sheets at 295 K, with their orbits in a magnetic field, in our DFT code, in which at least one calculation stopped for want of memory: 949 s on 16 vCPUs (Intel Xeon).", "r²SCAN with spin–orbit coupling Fermi sheets at 295 K, with their orbits in a magnetic field, in our DFT code (18 atoms): 85 s on 16 vCPUs (AMD EPYC 9R45).", "r²SCAN Fermi sheets at 295 K, for the sum over their triangles, in our DFT code (18 atoms): 1,216 s on 16 vCPUs (Intel Xeon).", "PBEsol Fermi sheets at 295 K, for the sum over their triangles, in our DFT code (18 atoms): 892 s on 16 vCPUs (Intel Xeon).", "LAK Fermi sheets at 295 K, for the sum over their triangles, in our DFT code (18 atoms): 671 s on 16 vCPUs (AMD EPYC).", "HSE06 Fermi sheets at 295 K, for the sum over their triangles, in our DFT code (18 atoms): 795 s on 16 vCPUs (AMD EPYC).", "r²SCAN with spin–orbit coupling Fermi sheets at 295 K, for the sum over their triangles, in our DFT code (18 atoms): 1,012 s on 16 vCPUs (AMD EPYC)."]}